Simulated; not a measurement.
{"subject": "Segregation of S to the coincidence interface of Ru(0001) with Si-terminated 3C-SiC(111)", "series": ["Guests at the coincidence interface of Ru(0001) with Si-terminated 3C-SiC(111), in which the guest changes", "S at the interfaces of Ru (hcp), in which the other material or the faces that meet changes"], "method": "Plane-wave PAW r²SCAN, at a cutoff of 450 eV, with no spin–orbit coupling, zero-point energy or entropy. The periodic cell has 156 sites and one guest for every 0.76 nm² of the interface, 9.4 Å from its images. Its size is fixed, and its second interface, whose atoms are held, is 14.8 Å away across the Ru. The learned potential PET-MAD proposed forms at the interface from 48 starts. r²SCAN relaxed 7 of those forms, mostly the likeliest to be lowest. The perfect crystal, in a cell of 96 sites, was searched likewise. The starts had the guest both on sites and in holes, and an atom that it replaces goes to the perfect crystal. One of the forms at the interface came instead from our search for this guest's hops. A guest beside a vacancy wasn't tried, and a large one may lie lower there. Nor was it tried on the sites of the SiC or inside that, where it may lie lower. Relaxations ran to 0.015 eV/Å, looser than the program's default, on 6 k-points with a Gaussian smearing of 0.25 eV. Each energy is a single point on 31 k-points, at a smearing of 0.15 eV, with a search for lower electronic states, extrapolated to no smearing. In those the program solves a few k-points and interpolates to the rest, which isn't its default, and the search's trials take a coarser mesh. The other cells' meshes are about as dense. The other methods are such single points on r²SCAN's lowest structures, scaled to their own volume of Ru: PBEsol (390 eV, lengths × 0.9954) and RPBE (390 eV, lengths × 1.0116). Neighbours are an element's atoms up to 1.25 times as far as its nearest. A segregation energy is a form's energy less that of the guest's lowest form in the perfect crystal, so a negative one means that the interface binds it. Whether the guest would dissolve or precipitate isn't tested.", "known_errors": "In our tests on 6 cases at interfaces, twice the area moved the lowest segregation energy by 0.04 eV on average (8% of the mean size, and at most 0.11 eV), and the change in the work of separation by 0.07 eV on average (8% of the mean size, and at most 0.18 eV). Harder searches on other potentials found a form over 0.05 eV lower, in the bulk or at the interface, in none of 20 random cases, and on the faces in 4 of 20. None of those tests had a compound wire or SiO2. ", "lab_check": "Too few measurements could be compared to pass or fail our segregation energies at interfaces. Against the only one, a loosely measured enthalpy at Al's interface with Al₂O₃, r²SCAN bound the guest too weakly, by 57% of the measured size.", "clean_interface": {"method": "r²SCAN", "surface_cells_of_wire_and_partner": [4, 3], "angle_between_their_shortest_lattice_vectors_deg": 30.0, "wire_strain_percent": 0, "partner_principal_strains_percent": [1.4, 1.4], "wire_thickness_A": 14.8, "partner_thickness_A": 10.3, "wire_atoms_in_a_full_layer": 12, "wire_atoms_added_at_the_interface": 0, "wires_outer_layers": [{"atoms": 12, "spacing_from_the_partners_first_layer_A": 2.27}], "pairs_across_the_interface": {"Ru-C": {"shortest_A": 2.71}, "Ru-Si": {"shortest_A": 2.44, "within_3.08_A": {"pairs_per_nm2": 23.7, "mean_A": 2.65}}}, "work_of_separation_J_m2": 4.11, "work_of_parting_one_layer_within_the_wire_J_m2": 5.15, "found_by": "learned potentials' searches over translations and the number of the wire's atoms, with the lowest forms relaxed in r²SCAN. The orientation and termination were chosen, and the interface was kept sharp."}, "in_the_perfect_crystal": [{"form": "in place of Ru", "r²SCAN": {"site_without_the_guest": {"neighbours": "12 Ru at a mean 2.67 Å", "Voronoi_volume_A3": 13.5}, "guest_off_that_site_A": 0.47, "guest_to_neighbours_A": {"Ru": [2.36, 2.37, 2.53, 2.53, 2.54, 2.54, 2.8, 2.81]}, "guest_Voronoi_volume_A3": 13.7, "largest_move_of_the_host_A": 0.06, "guest_Bader_charge_e": -0.56}}], "at_the_interface": [{"form": "in place of Ru, 0.8 Å from the plane", "such_places_per_nm2": 11.84, "r²SCAN": {"site_without_the_guest": {"neighbours": "1 Si at a mean 2.44 Å and 9 Ru at a mean 2.67 Å", "Voronoi_volume_A3": 14.2}, "guest_off_that_site_A": 0.62, "guest_to_neighbours_A": {"Si": [2.2], "Ru": [2.33, 2.51, 2.56, 2.67]}, "guest_Voronoi_volume_A3": 15.1, "largest_move_of_the_host_A": 0.21, "guest_Bader_charge_e": -0.96, "segregation_energy_eV": -1.42}}, {"form": "in place of Ru, 1.0 Å from the plane (the roomiest site)", "such_places_per_nm2": 3.95, "r²SCAN": {"site_without_the_guest": {"neighbours": "9 Ru at a mean 2.70 Å, 1 C at a mean 2.71 Å and 3 Si at a mean 2.86 Å", "Voronoi_volume_A3": 14.3}, "guest_off_that_site_A": 0.43, "guest_to_neighbours_A": {"Ru": [2.45, 2.45, 2.46, 2.49, 2.49, 2.5, 2.85, 2.85, 2.85], "C": [3.2], "Si": [3.24, 3.24, 3.24]}, "guest_Voronoi_volume_A3": 14.1, "largest_move_of_the_host_A": 0.19, "guest_Bader_charge_e": -0.56, "segregation_energy_eV": -1.3}}, {"form": "in place of Ru, 3.2 Å from the plane (the tightest site)", "such_places_per_nm2": 3.95, "r²SCAN": {"site_without_the_guest": {"neighbours": "12 Ru at a mean 2.66 Å", "Voronoi_volume_A3": 13.2}, "guest_off_that_site_A": 0.47, "guest_to_neighbours_A": {"Ru": [2.31, 2.32, 2.32, 2.76, 2.77, 2.77, 2.79, 2.79, 2.81]}, "guest_Voronoi_volume_A3": 13.3, "largest_move_of_the_host_A": 0.1, "guest_Bader_charge_e": -0.55, "segregation_energy_eV": -0.22}}, {"form": "in place of Ru, 3.2 Å from the plane", "such_places_per_nm2": 11.84, "r²SCAN": {"site_without_the_guest": {"neighbours": "12 Ru at a mean 2.66 Å", "Voronoi_volume_A3": 13.4}, "guest_off_that_site_A": 0.44, "guest_to_neighbours_A": {"Ru": [2.33, 2.34, 2.38, 2.64, 2.69, 2.7, 2.71, 2.8, 2.85, 2.88]}, "guest_Voronoi_volume_A3": 13.5, "largest_move_of_the_host_A": 0.36, "guest_Bader_charge_e": -0.55, "segregation_energy_eV": -0.22}}, {"form": "interstitial, 2.2 Å from the plane", "such_places_per_nm2": 3.95, "r²SCAN": {"nearest_site_of_the_clean_cell_A": 1.18, "guest_to_neighbours_A": {"Ru": [2.03, 2.12, 2.12, 2.12]}, "guest_Voronoi_volume_A3": 11.5, "largest_move_of_the_host_A": 0.85, "guest_Bader_charge_e": -0.42, "segregation_energy_eV": -0.06}}, {"form": "near a site of Ru, whose atom it has pushed into a hole, 1.5 Å from the plane", "such_places_per_nm2": 11.84, "r²SCAN": {"site_without_the_guest": {"neighbours": "1 Si at a mean 2.44 Å and 9 Ru at a mean 2.67 Å", "Voronoi_volume_A3": 14.2}, "guest_to_the_pushed_atom_A": 2.12, "guest_off_that_site_A": 0.79, "guest_to_neighbours_A": {"Ru": [2.12, 2.23, 2.23, 2.27, 2.28]}, "guest_Voronoi_volume_A3": 12.0, "largest_move_of_the_host_but_for_the_pushed_atom_A": 0.37, "guest_Bader_charge_e": -0.54, "segregation_energy_eV": -0.04}}], "lowest_form": {"segregation_energy_eV": {"r²SCAN": -1.42, "PBEsol": -1.15, "RPBE": -1.27}, "agreement": "The methods agree on the sign. In r²SCAN, PBEsol and RPBE the interface binds the guest. They span 0.27 eV, or 19% of the largest."}, "cohesion": {"method": "The cell is parted between its two materials by 13 Å of vacuum, with a dipole correction, and relaxed. The change in the work of separation is the guest's energy on the faces less that in its lowest form at the interface (Rice and Wang's measure), so a positive one strengthens it and a negative one embrittles it. This is ideal brittle parting, with no plasticity, and it matters only as far as the guest gathers there. r²SCAN relaxed 6 of the potential's forms on the faces. The two materials stay joined at the cell's second interface.", "lab_check": "This sort missed its lab check, of the sign of a guest's effect on adhesion. With the guest in the lowest form that counted on either face, r²SCAN (in some cases r²SCAN+rVV10) had the right sign in 12 of 13 cases where it lowers a measured adhesion, and in 6 of 11 where it raises one (3 of 11 before we found values on oxides' faces unsound, and stopped counting them). With the guest kept on the wire's face those were 9 of 13 and 9 of 11. Most of the measurements are loose, and a bare face can be far more reactive than a real one.", "doubts": ["Some of these results are doubtful; see the notes after them."], "with_the_guest_on_the_face_of_the_wire": {"form": "added, 1.6 Å beyond the outermost plane of the face of Ru", "r²SCAN": {"guest_to_neighbours_A": {"Ru": [2.3, 2.3, 2.3]}, "largest_move_of_the_host_A": 0.13, "guest_Bader_charge_e": -0.51, "change_in_work_function_eV": 0.08, "segregation_energy_eV": -4.81}, "change_in_work_of_separation_eV_per_guest": {"r²SCAN": -3.39, "PBEsol": -3.45, "RPBE": -3.29}, "at_this_coverage": {"r²SCAN": {"J_m2": -0.71, "percent_of_the_clean_work": -17.4}}, "agreement": "The methods agree on the sign. In r²SCAN, PBEsol and RPBE it lowers the work of separation of the interface. They span 0.16 eV, or 5% of the largest."}, "with_the_guest_on_the_face_of_the_other_material": {"form": "added, 1.7 Å beyond the outermost plane of the face of SiC", "r²SCAN": {"guest_to_neighbours_A": {"Si": [2.4, 2.41, 2.42], "C": [2.97, 2.98, 2.98]}, "largest_move_of_the_host_A": 0.15, "guest_Bader_charge_e": -1.15, "change_in_work_function_eV": -1.0, "segregation_energy_eV": -4.28}, "change_in_work_of_separation_eV_per_guest": {"r²SCAN": -2.86, "PBEsol": -3.32, "RPBE": -3.11}, "at_this_coverage": {"r²SCAN": {"J_m2": -0.6, "percent_of_the_clean_work": -14.7}}, "agreement": "The methods agree on the sign. In r²SCAN, PBEsol and RPBE it lowers the work of this parting, which isn't the easiest. They span 0.46 eV, or 14% of the largest."}, "notes_on_the_results": {"doubts": ["In r²SCAN, PBEsol and RPBE, on the faces, the cell without the guest is magnetic, and the guest can change its moments."]}}, "structure": {"about": "The lowest form at the interface, relaxed in r²SCAN, in Å, from the guest outwards. The interface is normal to z.", "cell": [[8.113, 4.684, 0.0], [-8.113, 4.684, 0.0], [0.0, 0.0, 25.065]], "atoms": "S 0.00 0.00 0.00; Si 0.15 -0.21 2.19; Ru 1.20 -1.98 -0.27; Ru -1.63 -1.88 -0.32; Ru 2.48 0.52 -0.34; Ru -0.22 -1.06 -2.44; Ru 1.09 1.27 -2.44; Ru -2.95 0.54 -0.33; Ru 1.09 2.84 -0.31; Ru -1.59 1.28 -2.40; C -1.64 -0.24 2.69; C 1.07 1.32 2.69; Ru -1.61 2.85 -0.20; C 1.08 -1.81 2.57; Si -2.59 1.28 1.98; Si 0.24 2.90 1.98; Ru 2.45 -1.09 -2.42; Si -2.47 -1.82 1.97; Si 2.85 1.26 1.96; Ru -2.93 -1.08 -2.39; Si 0.14 -3.41 1.98; Si 2.94 -1.80 1.98; C -1.63 2.88 2.52; Ru -0.21 -4.15 -0.35; Ru 3.78 -1.86 -0.34; Ru -0.24 3.57 -2.38; Ru 1.12 -3.43 -2.41; Ru -1.59 -3.43 -2.42; Ru -0.25 0.49 -4.51; C -1.63 -3.37 2.69; C 3.78 -0.25 2.68; Ru -4.28 -1.87 -0.24; Ru 3.81 1.27 -2.40; Si -1.64 -0.25 4.56; Si 1.08 1.31 4.56; Si 1.09 -1.83 4.52; Ru 1.11 -1.86 -4.53; Ru -4.30 1.26 -2.42; Ru -1.59 -1.85 -4.51; Ru 2.46 0.48 -4.53; Ru 5.20 0.44 -0.35; C -4.35 1.31 2.69; C -4.33 -1.81 2.53; C -0.73 1.32 5.15; Ru -2.94 0.48 -4.52; Ru 1.11 2.82 -4.52; C -0.71 -1.82 5.15; C 1.98 -0.27 5.15; Ru -1.60 2.82 -4.52; Si -1.62 2.87 4.48; Si -5.26 -0.20 1.98; Ru -5.60 0.39 -0.35; Ru 5.18 -1.08 -2.40; Si -1.63 -3.38 4.55; Si 5.55 -0.19 1.98; Si 3.79 -0.25 4.54; Ru -0.24 -4.22 -4.51; Ru 3.82 -1.85 -4.51; C -3.44 -0.27 5.15; C 2.00 2.87 5.15; Ru -5.63 -1.09 -2.42; Si -4.33 1.31 4.55; C 1.98 -3.37 5.16; Si -4.33 -1.82 4.48; Ru -4.29 -1.86 -4.51; Ru -0.25 -1.07 -6.66; Ru 1.10 1.27 -6.65; Ru 5.16 0.49 -4.51; Ru -1.60 1.27 -6.66; C 4.68 1.31 5.15; Ru 2.46 -1.07 -6.65; Si -0.72 1.31 7.04; C 4.70 -1.82 5.14; Ru -5.65 0.48 -4.52; Si -0.71 -1.83 7.04; Si 1.98 -0.27 7.04; Ru -2.95 -1.07 -6.65; C -7.03 -0.24 2.69; Ru 1.10 -3.42 -6.66; Ru -0.25 3.61 -6.65; Ru -1.60 -3.42 -6.65; C 0.18 -0.25 7.65; Ru 3.81 1.27 -6.66; Si -3.43 -0.27 7.04; Si 2.00 2.86 7.04; Ru -4.31 1.27 -6.65; Si 1.98 -3.38 7.04; C -2.53 1.28 7.65; C 0.20 2.85 7.65; C -2.50 -1.83 7.65; C 2.88 1.28 7.65; C 0.17 -3.40 7.65; Si -7.03 -0.25 4.55; C 2.91 -1.83 7.65; Ru 5.16 -1.07 -6.66; Si 4.69 1.30 7.04; Si 4.70 -1.83 7.03; Ru -0.25 0.49 -8.78; Ru -5.66 -1.07 -6.66; C 7.38 -0.27 5.14; Ru 1.10 -1.85 -8.79; Ru -1.60 -1.85 -8.80; Ru 2.45 0.50 -8.80; C -5.23 -0.25 7.65; Ru -2.96 0.50 -8.80; Ru 1.10 2.84 -8.80; Ru -1.60 2.84 -8.79; C 5.59 -0.25 7.65; Si 0.19 -0.28 9.55; Ru -0.25 -4.19 -8.80; Ru 3.80 -1.85 -8.80; Ru -4.31 -1.85 -8.79; Si -2.51 1.29 9.55; Si 0.18 2.85 9.55; Si -2.52 -1.83 9.55; Si 2.90 1.29 9.55; Si 0.20 -3.39 9.55; Si 2.89 -1.83 9.55; Si 7.39 -0.27 7.04; Ru 5.16 0.49 -8.80; C 1.09 -1.84 10.03; C -1.61 -0.27 10.20; C 1.09 1.29 10.24; Ru -5.66 0.49 -8.80; C -1.61 2.85 10.03; Si -5.21 -0.29 9.55; C 3.80 -0.27 10.20; C -1.61 -3.40 10.24; Ru -0.27 -1.06 -10.92; Ru 1.09 1.28 -10.92; C -4.32 -1.84 10.03; Si 5.60 -0.29 9.55; Ru -1.61 1.27 -10.92; C -4.32 1.29 10.24; Ru 2.46 -1.05 -10.92; Ru -2.95 -1.05 -10.92; Ru 1.10 -3.41 -10.92; Ru -0.25 3.63 -10.92; Ru -1.61 -3.40 -10.92; Ru 3.80 1.27 -10.92; Ru -4.31 1.28 -10.92; Ru -0.26 0.50 12.06; Ru 5.14 -1.06 -10.92; Ru 1.09 -1.84 12.12; Ru -1.62 -1.83 12.06; Ru 2.45 0.51 12.06; Ru -5.68 -1.06 -10.92; C -7.02 -0.27 10.20; Ru -2.96 0.51 12.06; Ru 1.09 2.85 12.06; Ru -1.61 2.85 12.12; Ru -0.25 -4.17 12.06; Ru 3.79 -1.83 12.06; Ru -4.32 -1.84 12.12; Ru 5.15 0.50 12.06; Ru -5.67 0.50 12.06"}, "run_times": ["relaxations with the learned potential PET-MAD, which propose the guest's sites, 3 runs (96 to 156 atoms): 98 to 455 s each on 16 vCPUs (AMD EPYC, Intel Xeon).", "r²SCAN relaxation, 15 runs (96 to 157 atoms): 79 to 1,185 s each on 8 vCPUs (AMD EPYC, AMD EPYC 9755, Intel Xeon).", "r²SCAN single point, with a search for lower electronic states, in the DFT code, 2 runs (96 atoms): 659 to 876 s each on 8 vCPUs (AMD EPYC).", "PBEsol stresses of the perfect crystal, for its lattice, in the DFT code (2 atoms): 13 s on 16 vCPUs (AMD EPYC).", "PBEsol single point, with a search for lower electronic states, in the DFT code, 2 runs (96 atoms): 377 to 474 s each on 8 vCPUs (AMD EPYC).", "RPBE stresses of the perfect crystal, for its lattice, in the DFT code (2 atoms): 13 s on 16 vCPUs (AMD EPYC).", "RPBE single point, with a search for lower electronic states, in the DFT code, 2 runs (96 atoms): 478 to 484 s each on 8 vCPUs (AMD EPYC, Intel Xeon).", "r²SCAN single point, with a search for lower electronic states, in the DFT code, 6 runs (156 to 157 atoms): 661 to 1,826 s each on 16 vCPUs (AMD EPYC, Intel Xeon).", "r²SCAN single point, with a search for lower electronic states, in the DFT code, 4 runs (156 to 157 atoms): 56 to 95 s each on one H100.", "PBEsol single point, with a search for lower electronic states, in the DFT code, 4 runs (156 to 157 atoms): 24 to 65 s each on one H100.", "PBEsol single point, with a search for lower electronic states, in the DFT code (156 atoms): 613 s on 16 vCPUs (Intel Xeon).", "RPBE single point, with a search for lower electronic states, in the DFT code, 4 runs (156 to 157 atoms): 24 to 84 s each on one H100.", "RPBE single point, with a search for lower electronic states, in the DFT code (156 atoms): 522 s on 16 vCPUs (AMD EPYC).", "r²SCAN relaxation (156 atoms): 30 s on one H200.", "r²SCAN relaxation, 3 runs (157 atoms): 695 to 1,724 s each on 16 vCPUs (AMD EPYC, Intel Xeon).", "r²SCAN relaxation, 4 runs (156 to 157 atoms): 27 to 96 s each on one H100.", "r²SCAN single point, with a search for lower electronic states, in the DFT code (156 atoms): 143 s on one H200.", "PBEsol single point, with a search for lower electronic states, in the DFT code (156 atoms): 67 s on one H200.", "RPBE single point, with a search for lower electronic states, in the DFT code (156 atoms): 71 s on one H200."]}